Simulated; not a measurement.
{"formula": "SrTiTeO6", "space_group": "P-31c", "property": "phonon spectrum", "method": {"name": "harmonic phonons by finite displacements in r²SCAN", "program": "The DFT code for the forces and phonopy 4.13 for the interpolation, with our own scripts for the force constants and sums", "known_error": "In our tests of r²SCAN on insulators without moments, the highest optical frequency at Γ, without any longitudinal shift, was typically 1.3% from the measured one (91 crystals) and the entropy at 298 K 1.2% (62), with nine in ten within about 6 and 4%, but one soft polar mode was 30% too low."}, "notes": ["The force constants are from frozen waves at 4 distinct wavevectors, on a superlattice that is at least 10 Å across.", "The LO–TO splitting is from Born charges and ε∞ found by perturbation theory with r²SCAN.", "The optical frequencies at Γ are without the shift of the longitudinal modes.", "The sums over the modes are given whether or not the crystal survives to each temperature, and leave out anharmonicity and thermal expansion.", "An instability between the calculated wavevectors could be missed, as could a weak one to a uniform strain.", "The Debye temperature is that of a Debye spectrum with the same mean frequency, and can lie far from the usual one, which rests on the sound waves.", "The dispersion's lines are in the reciprocal axes of the conventional cell, and run from Γ up to the wave that doubles the primitive cell. A point with * is interpolated, which is least sure for the lowest branches, and can make a real mode imaginary. At ζ = 0 the longitudinal modes have their shift for that direction.", "The values leave out spin–orbit coupling.", "The remaining notes are on the crystal's structure and ground state.", "In a wide-gap oxide of Ti, V, Nb, Ta, Mo or W, the gap in r²SCAN is typically 0 to 15% below the measured edge of absorption, by our tests."], "structure": {"cell": {"a": 5.198, "c": 10.709}, "sites": [["Sr", "2b", 0, 0, 0], ["Ti", "2c", "1/3", "2/3", 0.25], ["Te", "2d", "2/3", "1/3", 0.25], ["O", "12i", 0.006, 0.3852, 0.649]], "relaxed_in": "r²SCAN", "starting_structure": "a calculated one from the Alexandria database"}, "values": {"has_imaginary_modes": false, "highest_frequency_cm-1": 736, "optical_frequencies_at_gamma_cm-1": [69, 69, 103, 108, 108, 117, 127, 127, 136, 155, 184, 196, 196, 213, 213, 257, 262, 288, 303, 316, 316, 323, 323, 365, 365, 366, 366, 431, 431, 441, 441, 491, 491, 494, 494, 546, 565, 573, 573, 583, 583, 623, 660, 662, 674, 674, 681, 681, 695, 696, 712], "highest_longitudinal_frequency_at_gamma_cm-1": 736, "frequencies_at_zone_boundary_cm-1": {"A": [44, 44, 44, 44, 70, 70, 120, 120, 120, 120, 137, 137, 184, 184, 204, 204, 204, 204, 262, 262, 297, 297, 319, 319, 319, 319, 365, 365, 365, 365, 436, 436, 436, 436, 493, 493, 493, 493, 567, 567, 578, 578, 578, 578, 661, 661, 678, 678, 678, 678, 696, 696, 713, 713], "M": [44, 64, 74, 83, 105, 111, 120, 122, 131, 132, 144, 159, 195, 199, 204, 207, 234, 241, 249, 252, 262, 266, 295, 296, 305, 306, 366, 370, 373, 384, 452, 453, 465, 477, 489, 489, 536, 538, 573, 576, 601, 612, 617, 620, 621, 631, 662, 664, 678, 691, 699, 699, 706, 720], "L": [66, 66, 77, 77, 95, 95, 122, 122, 139, 139, 150, 150, 196, 196, 206, 206, 239, 239, 251, 251, 264, 264, 295, 295, 306, 306, 368, 368, 379, 379, 452, 452, 471, 471, 489, 489, 540, 540, 575, 575, 599, 599, 614, 614, 636, 636, 663, 663, 684, 684, 702, 702, 710, 710]}, "dispersion_cm-1": {"(ζ, 0, 0)": {"ζ = 0": [0, 0, 0, 69, 69, 103, 108, 108, 117, 127, 136, 136, 155, 184, 196, 197, 213, 213, 257, 262, 288, 303, 316, 323, 323, 349, 365, 366, 366, 377, 431, 441, 441, 466, 491, 494, 494, 546, 562, 565, 573, 583, 583, 623, 651, 660, 662, 674, 681, 681, 695, 696, 712, 736], "ζ = 1/4*": [42, 56, 62, 84, 100, 102, 111, 115, 122, 130, 139, 148, 157, 168, 202, 211, 212, 225, 257, 261, 272, 287, 304, 310, 331, 337, 369, 369, 371, 379, 438, 444, 457, 473, 492, 493, 539, 546, 549, 569, 589, 593, 596, 618, 644, 657, 662, 664, 679, 686, 695, 699, 701, 729], "ζ = 1/2": [44, 64, 74, 83, 105, 111, 120, 122, 131, 132, 144, 159, 195, 199, 204, 207, 234, 241, 249, 252, 262, 266, 295, 296, 305, 306, 366, 370, 373, 384, 452, 453, 465, 477, 489, 489, 536, 538, 573, 576, 601, 612, 617, 620, 621, 631, 662, 664, 678, 691, 699, 699, 706, 720]}, "(ζ, ζ, 0)": {"ζ = 0": [0, 0, 0, 69, 69, 103, 108, 108, 117, 127, 136, 136, 155, 184, 196, 197, 213, 213, 257, 262, 288, 303, 316, 323, 323, 349, 365, 366, 366, 377, 431, 441, 441, 466, 491, 494, 494, 546, 562, 565, 573, 583, 583, 623, 651, 660, 662, 674, 681, 681, 695, 696, 712, 736], "ζ = 1/3*": [79, 79, 90, 90, 118, 118, 127, 132, 132, 134, 139, 140, 199, 203, 203, 205, 227, 227, 243, 243, 261, 261, 305, 305, 331, 331, 333, 335, 383, 387, 452, 456, 460, 460, 500, 507, 533, 533, 590, 590, 598, 608, 608, 608, 626, 626, 664, 664, 692, 696, 696, 698, 705, 705], "ζ = 1/2": [44, 64, 74, 83, 105, 111, 120, 122, 131, 132, 144, 159, 195, 199, 204, 207, 234, 241, 249, 252, 262, 266, 295, 296, 305, 306, 366, 370, 373, 384, 452, 453, 465, 477, 489, 489, 536, 538, 573, 576, 601, 612, 617, 620, 621, 631, 662, 664, 678, 691, 699, 699, 706, 720]}, "(0, 0, ζ)": {"ζ = 0": [0, 0, 0, 69, 69, 103, 108, 108, 127, 127, 136, 139, 181, 184, 196, 196, 213, 213, 262, 265, 288, 303, 316, 316, 323, 323, 365, 365, 366, 366, 431, 431, 441, 441, 491, 491, 494, 494, 565, 569, 573, 573, 583, 583, 660, 662, 674, 674, 681, 681, 695, 696, 712, 714], "ζ = 1/4*": [23, 23, 37, 62, 62, 94, 112, 112, 125, 125, 136, 139, 182, 185, 198, 198, 210, 210, 261, 264, 291, 301, 317, 317, 322, 322, 365, 365, 365, 365, 433, 433, 440, 440, 492, 492, 494, 494, 566, 569, 574, 574, 581, 581, 660, 662, 675, 675, 680, 680, 695, 696, 712, 713], "ζ = 1/2": [44, 44, 44, 44, 70, 70, 120, 120, 120, 120, 137, 137, 184, 184, 204, 204, 204, 204, 262, 262, 297, 297, 319, 319, 319, 319, 365, 365, 365, 365, 436, 436, 436, 436, 493, 493, 493, 493, 567, 567, 578, 578, 578, 578, 661, 661, 678, 678, 678, 678, 696, 696, 713, 713]}}, "density_of_states": {"bin_width_cm-1": 40, "percent_of_modes": [0, 5, 9, 9, 3, 7, 7, 6, 4, 6, 1, 7, 4, 4, 7, 6, 6, 10, 1]}, "mean_frequency_cm-1": 380, "mean_frequency_by_element_cm-1": {"Sr": 124, "Ti": 314, "Te": 248, "O": 455}, "debye_temperature_of_the_mean_frequency_K": 729, "widest_gap_cm-1": 40, "branch_groups": [{"branches": 30, "range_cm-1": [0, 391], "kinetic_energy_percent": {"O": 48, "Sr": 20, "Te": 16, "Ti": 16}}, {"branches": 4, "range_cm-1": [431, 477], "kinetic_energy_percent": {"O": 89}}, {"branches": 20, "range_cm-1": [489, 736], "kinetic_energy_percent": {"O": 90}}], "zero_point_energy_meV_per_atom": 70.6, "vibrational_free_energy_meV_per_atom": {"50 K": 70, "100 K": 69, "200 K": 60, "298 K": 43, "600 K": -41, "1000 K": -208}, "vibrational_entropy_J_per_K_mol_atoms": {"50 K": 1.5, "100 K": 5.1, "200 K": 12.5, "298 K": 19.1, "600 K": 33.8, "1000 K": 45.8}, "isochoric_heat_capacity_J_per_K_mol_atoms": {"50 K": 3.1, "100 K": 7.5, "200 K": 14.3, "298 K": 18.4, "600 K": 22.9, "1000 K": 24.2}, "isochoric_specific_heat_at_298_K_J_per_g_K": 0.462, "mean_on_site_force_constant_N_per_m": {"Sr": 94, "Ti": 359, "Te": 746, "O": 230}, "rms_displacement_along_one_axis_at_298_K_Å": {"Sr": 0.092, "Ti": 0.083, "Te": 0.069, "O": 0.091}, "rms_displacement_along_one_axis_at_0_K_Å": {"Sr": 0.042, "Ti": 0.042, "Te": 0.031, "O": 0.057}, "rms_displacement_by_axis_at_298_K_Å": {"Sr": {"c": 0.076, "perpendicular to c": 0.098}, "Ti": {"c": 0.104, "perpendicular to c": 0.07}, "Te": {"c": 0.077, "perpendicular to c": 0.065}, "O": {"c": 0.094, "perpendicular to c": 0.09}}}, "ground_state": {"method": "r²SCAN", "program": "dft", "energy_above_hull_meV_per_atom": 0, "magnetic_order": "none"}, "notes_on_the_results": {"notes": ["The zone's boundary is listed only where a wave doubles the cell. The softest mode there has 38% of its kinetic energy on Te, 28% on O, 20% on Sr and 14% on Ti, and moves the atoms mostly perpendicular to c."]}, "run_times": {"this_property": ["r²SCAN single point (18 atoms, 96 k-points): 14 s on 4 vCPUs (AMD EPYC).", "r²SCAN single point, 47 runs: from 9 s (18 atoms, 96 k-points) to 35 s (36 atoms, 48 k-points) on 16 vCPUs (AMD EPYC), summing to 16 min.", "r²SCAN DFPT permittivity and Born charges with their ground state (18 atoms, 48 k-points, further k-points of its own for the field's response): 13 s on 16 vCPUs (AMD EPYC).", "phonopy, phonon spectrum and thermal properties from given force constants (18 atoms): 15 s on 4 vCPUs (Intel Xeon).", "phonopy, phonon density of states from given force constants (18 atoms): 6 s on 4 vCPUs (Intel Xeon).", "phonopy, phonon dispersion from given force constants (18 atoms): 2 s on 4 vCPUs (Intel Xeon).", "Together these used 4.5 vCPU-hours."]}}